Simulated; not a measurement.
{"formula": "Fe2IrAl3", "space_group": "P4/mmm", "property": "magnetic moments under pressure", "method": {"name": "r²SCAN, from cells of slightly less and more volume with the shape and atoms relaxed, at 0 K", "program": "dft", "known_error": "In our tests of r²SCAN on three strongly magnetic metals, the net moment's fall with pressure was within 12% of the measured one in two of them, but three times too small in YFe₂, and in 29 crystals whose d ln m/d ln V was 1 or more, another meta-GGA found no magnetic order in half, and typically differed by a factor of two in the rest."}, "notes": ["The values leave out spin–orbit coupling.", "The remaining notes are on the crystal's structure and ground state.", "r²SCAN puts the magnetic metals Cr, Fe and Co too low in energy beside many of their compounds, so one that has been made can seem unstable, most of all where that element is among its competing phases.", "r²SCAN can give a metal moments that are too large, or that the real one lacks, and can choose the wrong order."], "caution": "Some of these results are doubtful; see the notes after them.", "structure": {"cell": {"a": 2.907, "c": 9.16}, "sites": [["Fe", "2g", 0, 0, 0.3351], ["Ir", "1a", 0, 0, 0], ["Al", "1d", 0.5, 0.5, 0.5], ["Al", "2h", 0.5, 0.5, 0.1696]], "relaxed_in": "r²SCAN", "starting_structure": "a calculated one from the Alexandria database"}, "values": {"log_moment_slope_with_log_volume": null, "hydrostatic_bulk_modulus_GPa": null}, "ground_state": {"method": "r²SCAN", "program": "dft", "energy_above_hull_meV_per_atom": 84, "magnetic_order": "antiferromagnetic"}, "notes_on_the_results": {"notes": ["Under pressure the cell's shape doesn't follow smoothly, so the numbers that follow may be far off, and don't count as results. With 2% less and more volume (steps of 0.02 in ln V), and the shape and atoms relaxed, in the same magnetic order, the pressure changes by +2.09 and −2.82 GPa, which is a bulk modulus of 123 GPa. Each 1% of volume changes a by 0.15% and c by 0.69%. The integral of the spin density's size, which is 0.85 μB per atom, changes by −5.35% when squeezed and by +3.47% when stretched, so d ln m/d ln V is 2.20.", "Its elastic constants didn't settle whether the structure is mechanically stable, and these results are for it with its symmetry kept.", "The remaining notes are on the crystal's structure and ground state.", "In its magnetic order, a distortion strains the crystal by up to 1.8%, which is averaged out in the structure that is given."]}, "run_times": {"this_property": ["r²SCAN relaxation in a fixed cell, 8 runs (12 atoms, 576 k-points, spin-polarised): from 11 s (1 step) to 31 s (4 steps) on 16 vCPUs (AMD EPYC), summing to 2.6 min."]}}